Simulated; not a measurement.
{"formula": "Ca3PdPt8", "space_group": "R3m", "property": "optical response and colour of a metal", "method": {"name": "r²SCAN", "program": "dft", "known_error": "In our tests on 21 metals, its reflectance near 633 nm missed the measured one by 4 percentage points in the median, but by 19 to 28 in copper, TiN and AuAl₂, and in an earlier test by 38 in VN."}, "notes": ["The spectrum is that of independent particles, without local fields or spin–orbit coupling. The free electrons' damping isn't calculated, but taken as 0.1 eV. The transitions between bands are smeared by 0.1 eV, and their lifetimes, which would smooth peaks and dips, are left out.", "A reflectance is a flat surface's at normal incidence, and the colour is that of its mirror reflection in daylight. They and ε are means over polarisations. The film is free-standing and has that mean ε, and the sunlight is AM1.5G. The sphere is far smaller than the wavelength, and a value for a range is a mean over photon energy.", "The lowest plasmon is taken as the first energy at which ε₁ rises through zero with an ε₂ under 2, or under 5 if that zero is sharp."], "structure": {"cell": {"a": 5.355, "c": 26.201}, "sites": [["Ca", "3a", 0, 0, 0], ["Ca", "3a", 0, 0, 0.1298], ["Ca", "3a", 0, 0, 0.5138], ["Pd", "3a", 0, 0, 0.6375], ["Pt", "3a", 0, 0, 0.3175], ["Pt", "3a", 0, 0, 0.8178], ["Pt", "9b", 0.1666, 0.8334, 0.4008], ["Pt", "9b", 0.1671, 0.8329, 0.9013]], "relaxed_in": "r²SCAN", "starting_structure": "a calculated one from the Alexandria database"}, "values": {"unscreened_plasma_energy_of_free_electrons_eV": 4.09, "polarisation_of_plasmon_and_onset": "none, as they are those of the mean ε", "lowest_plasmon_eV": null, "interband_onset_eV": null, "reflectance_percent": {"450 nm": 56, "550 nm": 63, "633 nm": 64, "650 nm": 64}, "permittivity_at_633_nm": {"ε1": -9.0, "ε2": 22}, "interband_ε2": {"0.5 eV": 81, "0.75 eV": 64, "1 eV": 51, "1.25 eV": 37, "1.5 eV": 32, "2 eV": 21, "3 eV": 11, "5 eV": 5.6}, "plasmonic_quality_−ε1/ε2_at_633_nm": 0.41, "colour_CIELAB": {"L*": 83, "a*": -2, "b*": 6, "C*": 6}, "sunlight_absorbed_by_an_opaque_piece_percent": 34, "daylight_through_a_10_nm_film_percent": 23, "width_of_hyperbolic_range_eV": 0.0, "absorption_of_a_small_sphere_in_water_um2_per_um3": {"400 to 700 nm": 18, "700 to 1350 nm": 4.0}, "mean_interband_ε2_from_800_to_2500_nm": 53}, "ground_state": {"method": "r²SCAN", "program": "dft", "energy_above_hull_meV_per_atom": 12, "magnetic_order": "none"}, "notes_on_the_results": {"notes": ["The free electrons' plasma energy is 4.09 eV (4.1 across c and 4.0 along c). The mean ε₁ first rises through zero at 7.37 eV, but with an ε₂ of 3.4 that is too damped to count as a plasmon. With such a loss a zero counts only if its width is under a fifth of its energy, and this one's width is 3.88 eV. The mean ε has no plasmon up to 24 eV.", "The mean ε₂ of the transitions between bands is already over 1 at 0.3 eV, the lowest energy that is looked at, so no onset is given.", "The absorption of a small sphere of it in water has no strong, clear peak between 0.5 and 5 eV, but rises to 81 μm² per μm³ by 5 eV. The sphere's plasmon needs ε₁ near −3.5 and a small ε₂.", "From 7.32 eV to 7.40 eV, ε₁ is negative for one polarisation and positive for another. But to count as hyperbolic it has to be larger in size than ε₂ in both, and no such range is 0.05 eV wide. Within that stretch it comes nearest at 7.36 eV, where ε is −0.09 + 3.5i across c and 0.09 + 3.4i along c."]}, "run_times": {"this_property": ["r²SCAN single point with independent-particle optics (12 atoms, 256 k-points, 221 bands, k·p interpolation between the k-points): 3.2 min on 4 vCPUs (AMD EPYC)."]}}